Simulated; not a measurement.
{"formula": "Zn5In", "space_group": "C2/m", "property": "Bader charges", "method": {"name": "r²SCAN, with Bader's analysis of the density", "program": "our DFT code", "known_error": "In our tests on over 100 crystals, our DFT code's and VASP's mean charges of an element differed by 0.01 e in the median, and by about 0.3 e at most, in perchlorates, where our DFT code's match a calculation with all the electrons."}, "notes": ["A Bader charge is not an oxidation state: in a salt it's usually smaller, and in an alloy it also counts how the atoms share the space.", "Our own script averages the atoms' charges, and gives any maximum of the density on a bond between two like atoms of a non-metal or metalloid to those atoms.", "Electrons between the atoms, as in an electride, count as an atom's unless the density has a maximum there."], "caution": "The crystal's structure or ground state is in some doubt; see the notes after the results.", "structure": {"cell": {"a": 12.162, "b": 2.72, "c": 6.225, "beta": 89.01}, "sites": [["Zn", "2a", 0, 0, 0], ["Zn", "4i", 0.3053, 0, 0.647], ["Zn", "4i", 0.3287, 0, 0.1053], ["In", "2c", 0, 0, 0.5]], "relaxed_in": "r²SCAN", "starting_structure": "a calculated one from the Alexandria database"}, "values": {"mean_charges_e": {"Zn": -0.01, "In": 0.07}, "mean_basin_volumes_Å3": {"Zn": 16.1, "In": 22.5}}, "ground_state": {"method": "r²SCAN", "program": "our DFT code", "energy_above_hull_meV_per_atom": 86, "magnetic_order": "none"}, "notes_on_the_results": {"notes": ["The remaining notes are on the crystal's structure and ground state.", "The crystal's relaxation moved far from the starting structure."]}, "run_times": {"this_property": ["Our DFT code, r²SCAN single point with Bader charges (6 atoms, 864 k-points): 34 s on 4 vCPUs (AMD EPYC)."]}}